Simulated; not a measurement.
{"formula": "Ag2GeTeO6", "space_group": "R3", "property": "lattice thermal conductivity", "of": {"temperature_K": 300}, "method": {"name": "the phonons' Boltzmann equation by relaxation times, with three-phonon and isotope scattering, and wave-like tunnelling between branches, on forces from r²SCAN", "program": "The DFT code and phono3py 4.13, with our own scripts for the force constants", "known_error": "In our tests near 300 K, some in PBEsol, crystals that were too anharmonic for this method or had imaginary modes came out at 0.3 to 4 times the measured value."}, "notes": ["The crystal is taken as perfectly ordered, and any mixing of its elements on one kind of site, as in a solid solution, would usually lower the conductivity, and greatly if their masses differ widely.", "An element's sites are numbered in the order in which the structure lists them.", "Wavevectors q are in the reciprocal axes of the conventional cell.", "The values leave out spin–orbit coupling.", "The remaining notes are on the crystal's structure and ground state.", "r²SCAN puts Cu's and Ag's filled d levels too high, so such a compound's gap is typically 0.8 to 1.5 eV too narrow, and can close."], "caution": "Some of these results are doubtful; see the notes after them.", "values": {"conductivity_W_per_m_K": null}, "structure": {"cell": {"a": 5.115, "c": 17.043}, "sites": [["Ag", "3a", 0, 0, 0], ["Ag", "3a", 0, 0, 0.2862], ["Ge", "3a", 0, 0, 0.4788], ["Te", "3a", 0, 0, 0.8062], ["O", "9b", 0.0096, 0.3891, 0.0786], ["O", "9b", 0.0504, 0.7169, 0.5388]], "relaxed_in": "r²SCAN", "starting_structure": "a calculated one, made by putting other elements into a structure from the Materials Project or the Crystallography Open Database and relaxing it with the learned potential PET-OMat"}, "ground_state": {"method": "r²SCAN", "program": "dft", "energy_above_hull_meV_per_atom": 0, "magnetic_order": "none"}, "notes_on_the_results": {"notes": ["The conductivity isn't settled, since the fitted force constants give imaginary phonons, among them one of 4i cm⁻¹ at q = (0, 0, 3/4) (in the Brillouin zone of R3), moving the atoms mostly perpendicular to c, with 35% of its kinetic energy on Ag (20% on Ag2 and 15% on Ag1), 28% on Te, 21% on O (10% on O1 and 10% on O2) and 16% on Ge, which may be the fit's error or a real instability.", "With the imaginary modes simply left out, phono3py gives 2.0 W/(m K) at 300 K, as a mean over directions, with principal values from 0.85 to 2.6. That is by relaxation times and tunnelling, and without four-phonon scattering. It may be far off, and counts as no value. In our test in DFT, five real crystals with modes of up to 110i cm⁻¹ came out at 0.3 to 1.9 times their measured conductivities.", "In its harmonic spectrum, by frozen waves, a mode at Γ or on the zone's boundary is too soft, beside the calculation's noise, to be sure of its frequency or that it's real."]}, "run_times": {"this_property": ["Drawing of randomly displaced supercells: 1 s on 4 vCPUs (Intel Xeon).", "r²SCAN single point, 78 runs: from 12 s (30 atoms, 12 k-points) to 34 s (50 atoms, 2×2×2 k-mesh) on 4 vCPUs (AMD EPYC), summing to 33 min.", "r²SCAN single point, 68 runs: from 8 s (40 atoms, 16 k-points) to 24 s (50 atoms, 3×3×3 k-mesh) on 16 vCPUs, summing to 16 min.", "r²SCAN DFPT permittivity and Born charges with their ground state (10 atoms, 196 k-points, further k-points of its own for the field's response): 42 s on 16 vCPUs (AMD EPYC).", "phono3py, harmonic phonons, after a fit of force constants to given forces (10 atoms, 1,089 q-points): 56 s on 16 vCPUs (Intel Xeon).", "phono3py, phonon Boltzmann transport by relaxation times with three-phonon scattering, after a fit of force constants to given forces (10 atoms, 1,089 q-points): 3.3 min on 16 vCPUs (AMD EPYC).", "Together these used 7.7 vCPU-hours."]}}